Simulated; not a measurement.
{"molecule": "GeHMe3", "what": "The cross section and rate for the ionisation of trimethylgermane by electrons, with its polarisability, in the gas", "formula": "C3H10Ge", "ligands": {"Me": "methyl"}, "about": "Each species is calculated as one molecule in vacuum, in its lowest form found. Molecules are chosen to fill series, and some have never been made.", "series": ["The ions of MHMe3, in the gas", "The ions of GeMe3X, in the gas", "The ions of GeHX3, in the gas", "The ions of GeH₄₋ₙMeₙ, in the gas", "The ions of GeHMeₙ, in the gas"], "method": {"structure": "The lowest form found of the neutral, a singlet, from starts that the learned potential OrbMol-v2 proposed. It was relaxed in ωB97X-D3(BJ), in PySCF.", "cross_section": "The binary-encounter-Bethe (BEB) model of Kim and Rudd (Phys. Rev. A 50, 3954), a formula with no fitted constant, on the binding and kinetic energies of Hartree–Fock orbitals from PySCF 2.15.1. Those are in def2-TZVP. The level with the largest share (97%) of the orbital that ωB97X-D3(BJ)'s ion lacks is moved to ωB97M-V's vertical ionisation energy, as is any that lies above that, and the others keep Hartree–Fock's energies, which are often too deep. The rates depend strongly on those levels, so they're rougher than the peak. It's the total over all the ions that a collision gives, but leaves out excitation followed by autoionisation. Orbitals of like energies are listed together. Atoms beyond Ne have that basis uncontracted, and SBKJC core potentials, after Huo and Kim (Chem. Phys. Lett. 319, 576). Ionisation from those cores is left out.", "on_G₀W₀'s_levels": "The same sum, on ωB97X-D3(BJ)'s orbitals in that basis, with their binding energies from PySCF's G₀W₀ (density-fitted, by analytic continuation), and with no level moved. Each estimates a band of the photoelectron spectrum, without spin–orbit coupling, though beyond about 20 eV a real band often breaks up into satellites. Levels that DFT puts deeper than 40 eV only keep DFT's energies, and are marked so. A level's make-up is Löwdin's, in the free atoms' orbitals.", "dipole_and_polarisability": "ωB97M-V without its VV10 term, in PySCF, with all electrons in x2c-TZVPPall and diffuse functions. The polarisability is the electronic part alone, from the dipole in small static fields."}, "checks_against_measurements": ["On 13 measured peak cross sections of main-group molecules (etchants, CO2 and halides of Si, Ga, Ge and Sn), BEB on Hartree–Fock's levels is off by a mean of 1.54 Å² (20.6%), and it misses the limits that were set beforehand (20% in values, 50% in their differences, and 85% of those with the right sign). Its mean signed error is -9.8%, and its largest is 3.71 Å². Its differences between related molecules are 38% off, and 10 of the 11 that are clearly not zero have the right sign. On those 13, BEB on G₀W₀'s levels is off by 22.7%, and misses the limits too. On 7 more (alcohols, oxides of nitrogen and C2H2), which are too few to judge, the two are off by 12.5% and 20.6%, or 16.1% and 19.5% with a rough value for SiMe4.", "The rates, and the cross sections away from the peak, aren't checked.", "On 240 measured photoelectron bands up to 20 eV, of 50 small closed-shell molecules with no metal (matched in order), G₀W₀ is off by a mean of 0.24 eV (1.6%) and at most 1.0 eV, which passes the limit of 3% that was set beforehand. On 58 measured first bands of closed shells, many with heavy atoms, G₀W₀ is off by a mean of 0.15 eV (1.3%) and at most 0.5 eV, which passes the limit of 3% that was set beforehand. Radicals' aren't checked.", "On 16 measured polarisabilities (of hydrides, halides, three metallocenes and OsO4), ωB97M-V is off by a mean of 0.31 Å³ (3.6%), which passes the limit of 6% that was set beforehand, as do its trends. It had no case like this one, so this counts as unchecked."], "vertical_ionisation_energy_eV": {"ωB97M-V": 10.37, "PBE0-D3(BJ)": 10.17, "r²SCAN-D4": 10.01, "B2GP-PLYP-D3(BJ)": 10.38, "CCSD(T)": 10.5}, "Hartree–Fock_orbitals_[binding_eV,kinetic_eV,electrons]": [[11.2, 27.0, 4, "moved to the ionisation energy"], [11.7, 19.3, 2], [14.6, 26.0, 6], [15.1, 24.2, 4], [15.4, 22.7, 2], [18.0, 16.9, 2], [24.9, 32.9, 4], [26.1, 28.0, 2], [305.0, 435.9, 6]], "BEB_cross_section_Å²": {"12 eV": 0.479, "15 eV": 1.67, "20 eV": 4.82, "30 eV": 9.13, "50 eV": 12.4, "70 eV": 12.9, "100 eV": 12.3, "200 eV": 9.5, "500 eV": 5.43, "1000 eV": 3.26}, "its_peak": {"eV": 68, "Å²": 12.9}, "BEB_rate_coefficient_for_Maxwellian_electrons_m³_per_s": {"kT = 2 eV": {"value": 2.8e-16, "with_the_methods'_highest_and_lowest_ionisation_energies": [2.7e-16, 3.3e-16]}, "kT = 3 eV": {"value": 2.5e-15, "with_the_methods'_highest_and_lowest_ionisation_energies": [2.4e-15, 2.8e-15]}, "kT = 5 eV": {"value": 1.7e-14, "with_the_methods'_highest_and_lowest_ionisation_energies": [1.7e-14, 1.8e-14]}, "kT = 10 eV": {"value": 9.1e-14, "with_the_methods'_highest_and_lowest_ionisation_energies": [8.9e-14, 9.4e-14]}}, "on_G₀W₀'s_levels": {"G₀W₀_levels_[binding_eV,kinetic_eV,electrons,make-up]": [[10.7, 27.7, 4, "68% C 2p"], [11.2, 20.0, 2, "49% H 1s, 26% Ge 4p"], [13.9, 26.6, 6, "59% C 2p, 38% H 1s"], [14.4, 23.9, 6, "58% C 2p, 34% H 1s"], [16.7, 17.8, 2, "38% C 2p, 31% Ge 4s"], [22.1, 33.8, 4, "52% C 2s, 38% H 1s"], [23.0, 27.7, 2, "48% C 2s, 33% H 1s"], [279.1, 435.5, 6, "99% C 1s", "DFT's"]], "BEB_cross_section_Å²": {"12 eV": 0.427, "15 eV": 1.87, "20 eV": 5.31, "30 eV": 9.99, "50 eV": 13.4, "70 eV": 13.8, "100 eV": 13.2, "200 eV": 10.1, "500 eV": 5.74, "1000 eV": 3.44}, "its_peak": {"eV": 67, "Å²": 13.8}, "BEB_rate_coefficient_for_Maxwellian_electrons_m³_per_s": {"kT = 2 eV": 2.8e-16, "kT = 3 eV": 2.6e-15, "kT = 5 eV": 1.8e-14, "kT = 10 eV": 9.8e-14}, "agreement": "Its first level, at 10.70 eV, is 3% above ωB97M-V's vertical ionisation energy without its spin–orbit shift. Its peak is 7% above that on Hartree–Fock's levels, and its rate at kT = 3 eV is 6% above theirs."}, "in_ωB97M-V": {"dipole_moment_D": 0.49, "mean_polarisability_Å³": 10.6}, "atoms_in_ωB97X-D3(BJ)_Å": "Ge 0.000 0.000 0.000; H 0.806 0.996 -0.866; C -1.356 0.977 1.010; H -0.891 1.724 1.671; H -1.939 0.282 1.633; H -2.050 1.499 0.334; C -0.862 -1.310 -1.163; H -1.442 -2.028 -0.561; H -0.115 -1.872 -1.744; H -1.549 -0.818 -1.868; C 1.213 -0.908 1.231; H 0.654 -1.622 1.856; H 1.987 -1.465 0.681; H 1.713 -0.187 1.894", "run_times": ["ωB97X-D3(BJ) relaxations of a neutral species, with its vibrations, and its single points in four functionals and with spin–orbit coupling, and its ions at that structure, its Hartree–Fock orbitals and its dipole in small fields, in PySCF (14 atoms): 358 s on 4 vCPUs (AMD EPYC).", "ωB97X-D3(BJ) single points of a neutral and its cation, with the neutral's Hartree–Fock orbitals and G0W0 levels, in PySCF (14 atoms): 33 s on 4 vCPUs (Intel Xeon)."]}